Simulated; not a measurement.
{"property": "capture of carriers at a defect's level", "host": "β-Ga₂O₃", "formula": "Ga2O3", "space_group": "C2/m", "defect": "F on a site of O next to Sn on a site of Ga", "symbol": "F_O–Sn_Ga", "level": "(+1/0)", "lies_on": "site 1 of O's 3 kinds (3 Ga at a mean 1.91 Å in the crystal) and site 2 of Ga's 2 kinds (6 O at a mean 2.00 Å in the crystal)", "series": ["Capture at the levels of F_O–Sn_Ga in β-Ga₂O₃", "Capture at the (+1/0) level of F_O in β-Ga₂O₃, alone and with a neighbouring defect", "Capture at the (+1/0) level of Sn_Ga in β-Ga₂O₃, alone and with a neighbouring defect"], "method": "Every value is calculated by DFT, and not measured, in our plane-wave PAW DFT code. Each is under its method's name: the screened hybrid HSE06; DD-r²SCAN, which is r²SCAN with a share of 1/ε∞ = 0.265 of unscreened exact exchange; the middle-range hybrid HISS; or plain r²SCAN, whose gap is too narrow. The cell has 170 sites, on r²SCAN's lattice, with one mean-value k-point and smooth cutoffs centred on 510 eV (HSE06 and HISS) and 570 eV (DD-r²SCAN and r²SCAN). Each charge's start came from a search of many sites, shapes and spins in r²SCAN and HSE06, on an earlier build. HSE06 relaxed those starts. To find two states that a downhill path joins, one charge's structure is then given the other charge and relaxed. Each method relaxed both states at those spins, and followed each along the line through the minima, with closed shells kept unpolarised. Lower electronic states were searched for at both minima's structures, and not at the other points. The points take a looser SCF tolerance than the default, which moved a test's energy by under 0.2 meV. Where the carrier leaves its orbital on the defect, the difference of the two curves is extended as a straight line. Levels have Kumagai and Oba's correction (Phys. Rev. B 89, 195205), and count from that method's own band edges. The ions beyond the cell are added, as a second vibration that a point charge displaces, to the relaxation energies, Huang–Rhys factors, light, barriers and cross-sections. Cross-sections follow Alkauskas, Yan and Van de Walle (Phys. Rev. B 90, 075202), on each method's anharmonic curves. All take HSE06's electron–phonon coupling with the bands within 26 meV of the edge, uncorrected for the cell's charge, and a point charge's Sommerfeld factor at HSE06's harmonic mean mass. That analysis is by our own code. There is no spin–orbit coupling, dispersion term, vibrational entropy or narrowing of the gap by vibrations.", "lab_check": {"result": "This kind missed most of the marks that were set before it was compared with measurements. Only its levels passed. The figures are HSE06's, mostly for Si, Ge and GaN, and no gate oxide or silicon nitride was checked.", "levels": "Passed in HSE06 and DD-r²SCAN, and missed in the other two. 55 of 57 were found, and missed by 0.13 eV on average (10% of the gap), and by up to 0.67. DD-r²SCAN's missed by 0.13, HISS's by 0.18 and r²SCAN's by 0.28. Differences within a host missed by 0.14 eV, which is 90% of their mean size, though those over 0.2 eV had the right sign in 93% of pairs. The only three in oxides (Ga₂O₃ and ZnO) were all about 0.4 eV too shallow (34 to 71% of their depth). HSE06's gaps of GaN and AlN are 8% too narrow, and the other hybrids' 5 to 16% too wide. Oxides' gaps may be further off.", "relaxation_energies": "Missed. 20 were too large by 0.17 eV on average (53% of the measured mean), as an offset and not a factor, and the other hybrids' were larger still. In GaN about 0.07 eV of that comes from how the measured ones are defined. Changes within a host were good to 28%, and those over 0.1 eV had the right sign in 96% of pairs. Ten phonon energies were 37% too low, largely as they leave out the ions beyond the cell.", "light": "Missed. All 16 energies were too low, by 0.45 eV on average (17%; DD-r²SCAN's missed by 12% and HISS's by 11%) and by up to 1.3 in ZnO, though changes over 0.2 eV within a host all had the right sign. Ten widths in GaN were within 11% on average, but their order was unreliable.", "cross_sections": "Missed badly. 30 of 44 got a value. The 16 that release under three times their relaxation energy were off by a median factor of 10, and by up to 10⁵. The other 14 were off by a median factor of about 6,000, and by up to 10¹⁰ or more, nearly all too low, as were all 7 at attractive centres.", "barriers": "Missed. The cross-sections' own had a value for only 11, which missed by 0.02 eV on average, or as much as their size. Of the 16 classical barriers on the curves, 8 were under 0.1 eV, and the rest were 0.12 to 2.3 eV. So a high barrier or a small cross-section here doesn't show that the real capture is slow."}, "known_error": "A random sample, of 69 levels of 25 defects, was repeated in HSE06 in a cell about twice as large, at one k-point. In gaps over 2 eV the levels moved by 0.3% of the gap on average, the relaxation energies by 1.5% of their mean and the barriers by 5% of theirs. In narrower gaps those were 1.3%, 7% and 27%, the last mostly in a few cases. Cross-sections typically moved under twofold, but at worst by over 10⁵ (in Ge). By the later, fuller set of those repeats, about one in nine distances between the minima, and one in seven Huang–Rhys factors, moved by 10% or more. Searching 26 crossings in all coordinates changed their barriers by about 20% of their mean, and lowered 5 by over 0.1 eV. In a small cell, VASP's HSE06 repeated 172 sums of the two relaxation energies to 0.3% of their mean in the wider gaps, and to 0.5% in the narrower. In one more it ended in another electronic state, and was 55% higher. A barrier that rests on an extended curve is rough. Searching 61 defects again, with three times the random moves, found a lower state at 7 of their 183 stable charges (4%).", "definitions": "Q is the mass-weighted distance along the straight line from the higher charge's minimum (x = 0) to the lower's (x = 1). A charge's relaxation energy is its energy at the other's structure above its own minimum. Its phonon energy is from the cell's curvature along Q about that minimum, and its Huang–Rhys factor counts the phonons in its relaxation. A barrier on the curves is the least classical energy at which the two states meet, with the carrier at its band's edge. Tunnelling or a crossing off the line can make a real activation energy far lower, and a repulsive centre's field adds to it. Marcus's is (released − λ)²/4λ, for the mean relaxation energy λ, where the two are within twofold. A capture is inverted if it releases more than the final charge's relaxation energy. Light's energies are vertical ones, between the level and that band's edge. They're given where they lie in the gap and both charges keep the carrier on the defect, and don't show that it glows. A width is at half height, for a Gaussian. It takes one vibration along the line for all those in the cell, and so is narrower than they would give wherever soft and stiff ones both take part. A cross-section is for direct capture by many phonons alone, into one final structure, and is the coefficient over √(3kT/m), with the density-of-states mass. It leaves out capture through excited or hydrogen-like states, other vibrations, Auger capture and light, so a real one can be far larger. The carrier is taken to be in its band, though many oxides trap holes by themselves. A host's atom between the sites, with an empty site beside it, has sometimes just swung aside by about 1 Å, with its bonds whole. A small v is a vacancy.", "notes_with_values_in_HSE06_unless_they_name_another_method": ["In this host HSE06 traps a hole with no defect, about 0.24 eV from its band's edge. So a defect binds one only by as much as its level is deeper than that.", "Some of these results are doubtful; see the notes after them."], "band_gap_eV": {"HSE06": 4.21, "DD-r²SCAN": 5.54, "HISS": 5.39, "r²SCAN": 3.02}, "level_above_valence_band_eV": {"HSE06": 3.56, "DD-r²SCAN": 4.34, "HISS": 4.28, "r²SCAN": 2.71}, "distance_between_the_minima_u½Å": {"HSE06": 3.85, "DD-r²SCAN": 3.71, "HISS": 3.59, "r²SCAN": 4.65}, "longest_move_of_an_atom_Å": {"HSE06": 0.42, "DD-r²SCAN": 0.39, "HISS": 0.38, "r²SCAN": 0.54}, "part_of_each_relaxation_energy_from_ions_beyond_the_cell_eV": 0.3, "states": [{"charge": 1, "net_spin_μB": 1, "structure_in_HSE06": "One F lies 0.50 Å from a 3-fold site of O, with 2 Ga at 1.90 to 2.10 Å. One Sn lies on a 6-fold site of Ga, with 5 O at 2.07 to 2.22 Å and 1 F at 2.49 Å. Those two atoms are 2.49 Å apart.", "relaxation_energy_eV": {"HSE06": 1.38, "DD-r²SCAN": 1.47, "HISS": 1.52, "r²SCAN": 1.34}, "phonon_energy_meV": {"HSE06": 22, "DD-r²SCAN": 26, "HISS": 28, "r²SCAN": 12}, "Huang_Rhys_factor": {"HSE06": 52.0, "DD-r²SCAN": 48.0, "HISS": 48.0, "r²SCAN": 88.0}}, {"charge": 0, "net_spin_μB": 0, "structure_in_HSE06": "One F lies 0.92 Å from a 3-fold site of O, with 2 Ga at 1.87 to 2.05 Å. One Sn lies on a 6-fold site of Ga, with 5 O at 2.12 to 2.41 Å and 1 F at 2.70 Å. Those two atoms are 2.70 Å apart.", "relaxation_is_a_rough_one_from_an_extended_curve_in": "HSE06 and r²SCAN", "relaxation_energy_eV": {"HSE06": 1.04, "DD-r²SCAN": 1.15, "HISS": 1.26, "r²SCAN": 0.98}, "phonon_energy_meV": {"HSE06": 25, "DD-r²SCAN": 26, "HISS": 28, "r²SCAN": 22}, "Huang_Rhys_factor": {"HSE06": 34.0, "DD-r²SCAN": 36.0, "HISS": 38.0, "r²SCAN": 35.0}}], "electron_capture": {"reaction": "F_O–Sn_Ga(+1) + e⁻ → F_O–Sn_Ga(0)", "centre": "attractive", "energy_released_eV": {"HSE06": 0.65, "DD-r²SCAN": 1.2, "HISS": 1.11, "r²SCAN": 0.31}, "barrier_rests_on_an_extended_curve_in": "HSE06, DD-r²SCAN and r²SCAN", "barrier_on_the_curves_eV": {"HSE06": 0.05, "DD-r²SCAN": 0.0, "HISS": 0.01}, "Marcus's_barrier_eV": {"HSE06": 0.06, "DD-r²SCAN": 0.0, "HISS": 0.01, "r²SCAN": 0.16}, "absorbed_light_that_frees_the_carrier_eV": {"HSE06": 2.03, "DD-r²SCAN": 2.67, "HISS": 2.63, "r²SCAN": 1.65}, "doubts_on_the_cross_section": "A value over 1.6e-13 cm² passes what s-wave scattering allows at 300 K, so it only shows that the capture is very fast.", "direct_multiphonon_cross_section_at_300_K_cm²": {"HSE06": 7.4e-13, "DD-r²SCAN": 4.3e-12, "HISS": 2.9e-12, "r²SCAN": 3.4e-14}, "its_range_among_the_hybrids_in_decades": 0.8, "in_HSE06": {"coupling_eV_per_u½Å": 0.17, "coupling_taken_at": "F_O–Sn_Ga(0)", "Sommerfeld_factor_at_300_K": 7.7, "coefficient_at_300_K_cm³_per_s": 1.7e-05, "cross_section_cm²": {"150 K": 1e-12, "450 K": 6e-13}, "its_activation_energy_near_300_K_eV": -0.01}}, "hole_capture": {"reaction": "F_O–Sn_Ga(0) + h⁺ → F_O–Sn_Ga(+1)", "centre": "neutral", "energy_released_eV": {"HSE06": 3.56, "DD-r²SCAN": 4.34, "HISS": 4.28, "r²SCAN": 2.71}, "Marcus's_barrier_eV": {"HSE06": 1.14, "DD-r²SCAN": 1.75, "HISS": 1.51, "r²SCAN": 0.52}, "emitted_light_eV": {"HSE06": 2.18, "DD-r²SCAN": 2.87, "HISS": 2.76, "r²SCAN": 1.37}, "its_width_at_0_K_eV": {"HSE06": 0.54, "DD-r²SCAN": 0.55, "HISS": 0.56, "r²SCAN": 0.52}, "absorbed_light_that_frees_the_carrier_eV": {"DD-r²SCAN": 5.49}, "direct_multiphonon_cross_section_at_300_K_cm²": {"HSE06": "under 1e-24", "DD-r²SCAN": "under 1e-24", "HISS": "under 1e-24", "r²SCAN": 8.3e-21}, "in_HSE06": {"coupling_eV_per_u½Å": 0.0048, "coupling_taken_at": "F_O–Sn_Ga(0)", "Sommerfeld_factor_at_300_K": 1.0}}, "agreement_between_methods": {"the_level_lies": {"in the gap's upper half": "HSE06, DD-r²SCAN, HISS and r²SCAN"}, "the_lower_barrier_on_the_curves_is": {"the electron's": "HSE06, DD-r²SCAN, HISS and r²SCAN"}, "the_electron's_capture_is": {"not inverted": "HSE06, HISS and r²SCAN", "inverted": "DD-r²SCAN"}, "the_hole's_capture_is": {"inverted": "HSE06, DD-r²SCAN, HISS and r²SCAN"}, "range_of_λ_among_the_hybrids_as_percent_of_its_mean": 14}, "atoms_in_HSE06": {"orbital_that_takes_the_carrier": "By Löwdin's projections at x = 0.5 and one k-point, which can make like atoms differ, it has 39% on Sn1 (mostly s), 8% on O2 (mostly p), 7% on O1 (mostly p), 7% on O4 (mostly p) and 6% on O5 (mostly p), and 6% on the half of the atoms that is furthest from the defect.", "bonds_and_near_distances_that_change_most_Å_from_+1_to_0": ["O5–Sn1 2.220 → 2.412", "O3–Sn1 2.093 → 2.237", "O4–Sn1 2.140 → 2.260", "O1–Sn1 2.071 → 2.148", "Ga3–O4 2.097 → 2.023", "Ga4–O5 2.049 → 1.991"], "columns": "atom | place at x = 0, in Å from the defect's middle | move to x = 1, in Å | moments at x = 0 and 1, in μB | Bader charges likewise", "nearest_atoms": ["F1 | 0.26 -0.99 -0.71 | 0.18 -0.36 -0.12 | 0.07 0.00 | -0.82 -0.83", "Sn1 | -0.26 0.99 0.71 | 0.04 -0.07 -0.23 | 0.37 0.00 | 2.12 1.58", "Ga1 | -0.43 -0.64 -2.44 | 0.03 0.03 0.11 | 0.01 0.00 | 2.00 1.97", "O1 | -2.31 0.95 0.39 | -0.06 0.04 0.04 | 0.08 0.00 | -1.33 -1.35", "O2 | 0.14 2.64 -0.48 | 0.02 0.10 -0.05 | 0.09 0.00 | -1.32 -1.35", "O3 | -0.41 2.48 2.17 | 0.01 -0.03 -0.07 | 0.01 0.00 | -1.34 -1.34", "Ga2 | -0.27 -2.28 0.86 | 0.01 0.01 0.01 | 0.01 0.00 | 2.06 2.06", "O4 | 1.74 0.92 1.46 | 0.04 0.01 0.05 | 0.08 0.00 | -1.34 -1.36", "O5 | -0.40 -0.69 2.15 | 0.02 -0.07 0.05 | 0.07 0.00 | -1.34 -1.35", "O6 | 2.57 -2.12 -1.66 | 0.12 -0.01 -0.01 | 0.00 0.00 | -1.33 -1.33", "Ga3 | 1.52 2.46 2.86 | -0.02 -0.03 -0.04 | 0.00 0.00 | 2.05 2.05", "Ga4 | 1.52 -0.62 2.86 | -0.03 0.01 0.00 | 0.01 0.00 | 2.05 2.05"]}, "curves_in_HSE06": {"columns": "x | Q in u½Å | the cell's energy in eV above its own minimum, of F_O–Sn_Ga(+1) | of F_O–Sn_Ga(0). Brackets mark a point that the curve leaves out, as one charge's electrons are changing their state there or before it, and a dash one that wasn't obtained.", "points": ["-1.97 | -7.59 | (2.615) | –", "-1.72 | -6.63 | (1.747) | –", "-1.01 | -3.90 | (0.416) | (1.323)", "-0.37 | -1.43 | 0.096 | (0.922)", "0.00 | 0.00 | 0.000 | (0.668)", "0.25 | 0.96 | 0.062 | 0.448", "0.50 | 1.92 | 0.260 | 0.228", "0.75 | 2.88 | 0.600 | 0.063", "1.00 | 3.85 | 1.083 | 0.000", "1.38 | 5.31 | 2.085 | 0.167", "1.72 | 6.60 | 3.205 | 0.612", "2.07 | 7.96 | 4.594 | 1.404", "2.44 | 9.40 | (6.109) | 2.599"]}, "host_crystal": {"primitive_cell_Å": ["0.0000 3.0398 0.0000", "-1.3888 0.0000 5.6410", "6.1283 -1.5199 0.0022"], "supercell_matrix": [[-2, -2, -1], [-4, 1, 0], [1, -1, -2]], "nearest_image_Å": 12.6, "means_over_directions_in_r²SCAN": {"optical_permittivity": 3.78, "static_permittivity": 11.0, "mean_longitudinal_optical_phonon_meV": 80}, "masses_of_one_band_and_valley_in_HSE06": {"electron": {"density_of_states": 0.27, "harmonic_mean": 0.27}, "hole": {"density_of_states": 3.7, "harmonic_mean": 3.6}}}, "notes_on_the_results": {"notes_with_values_in_HSE06_unless_they_name_another_method": ["F_O–Sn_Ga(+1) is never the lowest charge (a negative U), by at least 0.25 eV: +2 and 0 are equal at 3.80 eV from the valence band's edge.", "In the search for starts this pair at +1 lay above its separated parts at every Fermi level, so there it isn't bound, and would last only while they can't move."]}, "run_times": ["HSE06 relaxation and search for lower electronic states in our DFT code, 3 runs (170 atoms): 22 to 27 s each on one H100.", "HSE06 in our DFT code: both charges' relaxations, the points of both curves, and the searches for lower electronic states (170 atoms): 215 s on one H100.", "HSE06 relaxation of the perfect supercell, and band edges in the primitive cell, in our DFT code (170 atoms): 19 s on one H200.", "HSE06 electron–phonon couplings with the band edges in our DFT code (170 atoms): 171 s on one H100.", "DD-r²SCAN in our DFT code: both charges' relaxations, the points of both curves, and the searches for lower electronic states (170 atoms): 265 s on one H100.", "DD-r²SCAN relaxation of the perfect supercell, and band edges in the primitive cell, in our DFT code (170 atoms): 23 s on one H200.", "HISS in our DFT code: both charges' relaxations, the points of both curves, and the searches for lower electronic states (170 atoms): 309 s on one H100.", "HISS relaxation of the perfect supercell, and band edges in the primitive cell, in our DFT code (170 atoms): 51 s on one H200.", "r²SCAN in our DFT code: both charges' relaxations, the points of both curves, and the searches for lower electronic states (170 atoms): 1,392 s on 32 vCPUs (Intel Xeon Platinum 8488C).", "r²SCAN relaxation of the perfect supercell, and band edges in the primitive cell, in our DFT code (170 atoms): 30 s on 32 vCPUs (AMD EPYC)."]}